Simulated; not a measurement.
{"title": "On CaF₂(111), one Ca atom takes 2 NMe₂ in exchange for the surface's halide", "sort": "ligand exchange", "process": "A model of a step in thermal atomic layer etching. Materials and reagents are varied systematically, so this pair needn't be a known or workable etch.", "surface": "CaF₂(111). The reacting atom is one of the top Ca atoms, chosen for its low coordination. It starts with 7 F as neighbours, of which no F is terminal.", "notation": "Each energy is that of its equation's right side less the left, so it's negative where energy is released. What isn't in square brackets is a gas. NMe₂ is dimethylamide.", "series": [{"series": "On fluorides and fluorinated surfaces, a metal atom takes 2 NMe₂ in exchange for the surface's halide", "what_changes": "the surface", "here": "CaF₂(111)"}, {"series": "On the (111) face of a fluorite difluoride, a metal atom takes 2 NMe₂ in exchange for the surface's halide", "what_changes": "the compound", "here": "CaF₂"}, {"series": "On CaF₂(111), one Ca atom takes 2 of an anionic ligand in exchange for the surface's halide", "what_changes": "the ligand", "here": "NMe₂"}, {"series": "On CaF₂(111), one Ca atom takes one NMe₂ after another", "what_changes": "their number", "here": 2}, {"series": "On fluorides and fluorinated surfaces, a metal atom takes as many NMe₂ as its valence", "what_changes": "the surface", "here": "CaF₂(111)"}], "method": {"slab": "The slab was cut from the crystal, at r²SCAN+rVV10's lattice, as a stoichiometric and nonpolar one whose ending the learned potential PET-MAD chose. Both its sides were relaxed in r²SCAN+rVV10 before its lowest atoms were held. For this record DFT relaxed all but the 24 held atoms of the slab's 108 (Ca₃₆F₇₂), in a periodic cell of 13.27 by 13.27 Å at 60° (1.52 nm²) that is 27.5 Å high.", "dft": "Plane-wave PAW DFT in our DFT code, with a cutoff of 570 eV (around which the plane waves fade out), the Γ point alone, Gaussian smearing of 0.02 eV and a dipole correction. Each gas is one molecule in a box, at the same cutoff. Structures were converged on r²SCAN+rVV10's own forces, to 0.03 eV/Å unless a doubt says otherwise, by our optimiser, in which a learned potential only chooses the next point. Each energy is then a single point with a search for lower electronic states, magnetic ones included. The values in HSE06-D3(BJ), rev-vdW-DF2, RPBE and ωB97M-V are such single points on r²SCAN+rVV10's structures, and not those methods' own minima or saddles. RPBE has no dispersion term, so can put a state that dispersion binds, as it does a large adsorbed molecule, far too high.", "search": "Each changed surface was searched with the potential PET-MAD-S 1.6, learned from r²SCAN without spin, with D3(BJ) added, in 144 to 480 relaxations from random starts, short hot dynamics, ligands placed anew and hops of anions. Only forms in which every ligand is whole and bonded to the reacting atom, and no other metal atom has moved by over 1.6 Å, were counted. Those counts include a deeper search, from new starts and with more moves of anions, for the surface with 2 NMe₂ on its Ca atom and 2 F fewer and the surface without its Ca atom and 2 F. The vacancy was also searched without the limit on moves, which gained 0.1 eV at most. Molecules' shapes and spins were searched with the learned potential OrbMol-v2. DFT relaxed the lowest one or few of each, and its own lowest is given. A lower form may exist.", "crystal": "The bulk crystal is CaF₂ in the space group Fm-3m, relaxed in r²SCAN+rVV10, with a 7×7×7 mesh of k-points."}, "known_errors": ["This sort missed our check against the temperatures at which chlorosilanes and TiCl₄ begin to etch fluoride powders, which tests only an order. Over 17 cases, the energy of an atom's whole removal from one flat face in r²SCAN+rVV10 put 28 of 38 like pairs (74%) in the measured order, where the mark was 75% and chance gives 50%. Those cases rest on seven slabs, and no other ligand or sort of surface was tested.", "A search with twice the effort and another seed led DFT to a form of one of the changed surfaces over 0.1 eV lower in 11 of 46 repeated cases (by up to 1.33 eV). Those repeats were made without any deeper search. On halides, slabs with 1.5 to 2.1 times the atoms changed 12 cases' energies by 0.076 eV on average (2.1% of their mean size), and by at most 0.22. VASP, on the same structures and where it found the same total moments, changed 26 cases' energies by 0.035 eV on average (1.3% of their mean size), and by at most 0.18. A finer k-mesh changed 24 cases' energies by 0.007 eV on average (0.2% of their mean size), and by at most 0.08.", "With two or more ligands on the atom, one search alone can miss a far lower form. ", "Molecules and crystals passed our check of the changes between like cases, against measured or tabulated enthalpies, which include the vibrations that these energies lack. r²SCAN+rVV10's mean errors, with their shares of the enthalpies' mean size, were 0.17 eV (5%) for 19 sublimations of halides, 0.10 eV (9%) for 13 gaseous dimers and adducts, 0.31 eV (33%) for 9 gas reactions that each exchange two to four F for Cl (half of it from InF₃ alone) and 0.33 eV (35%) for 4 reactions that form gaseous acetylacetonates. In the first two groups its values mostly lie above the enthalpies. On r²SCAN+rVV10's structures the four shares were 4, 8, 50 and 52% in HSE06-D3(BJ); 11, 10, 39 and 46% in rev-vdW-DF2; 43, 42, 41 and 53% in RPBE; 4, 5, 35 and 24% in ωB97M-V.", "Energies are electronic ones, extrapolated to no smearing, with no zero-point, thermal or entropy terms and no spin–orbit coupling. They hold for this slab and coverage, and the slab's size wasn't varied for this case.", "These are differences between minima. No barrier was calculated, nor any decomposition of the ligands, and each gas is the one written molecule, though some would condense or form larger ones."], "values": [{"quantity": "energy to take up the last ligand from its acid", "definition": "[the surface with 1 NMe₂ on its Ca atom and 1 F fewer] + HNMe₂ → [the surface with 2 NMe₂ on its Ca atom and 2 F fewer] + HF", "eV": {"r²SCAN+rVV10": 2.17, "HSE06-D3(BJ)": 2.06, "rev-vdW-DF2": 2.17, "RPBE": 2.75, "ωB97M-V": 2.18}, "agreement": "The 4 methods with dispersion agree on the sign, and span 0.12 eV, or 6% of r²SCAN+rVV10's value. RPBE, without dispersion, has the same sign as r²SCAN+rVV10."}, {"quantity": "energy for the atom to leave with its ligands", "definition": "[the surface with 2 NMe₂ on its Ca atom and 2 F fewer] → [the surface without its Ca atom and 2 F] + Ca(NMe₂)₂", "eV": {"r²SCAN+rVV10": 5.52, "HSE06-D3(BJ)": 5.56, "rev-vdW-DF2": 4.83, "RPBE": 2.69, "ωB97M-V": 5.65}, "agreement": "The 4 methods with dispersion agree on the sign, and span 0.82 eV, or 15% of r²SCAN+rVV10's value. RPBE, without dispersion, has the same sign as r²SCAN+rVV10."}, {"quantity": "energy for the atom to leave as its plain halide", "definition": "[the starting surface] → [the surface without its Ca atom and 2 F] + CaF₂", "eV": {"r²SCAN+rVV10": 6.55, "HSE06-D3(BJ)": 6.46, "rev-vdW-DF2": 5.92, "RPBE": 4.75, "ωB97M-V": 6.66}, "agreement": "The 4 methods with dispersion agree on the sign, and span 0.74 eV, or 11% of r²SCAN+rVV10's value. RPBE, without dispersion, has the same sign as r²SCAN+rVV10."}, {"quantity": "energy of the whole removal from this site", "definition": "[the starting surface] + 2 HNMe₂ → [the surface without its Ca atom and 2 F] + Ca(NMe₂)₂ + 2 HF", "eV": {"r²SCAN+rVV10": 9.89, "HSE06-D3(BJ)": 9.69, "rev-vdW-DF2": 9.19, "RPBE": 8.11, "ωB97M-V": 10.04}, "agreement": "The 4 methods with dispersion agree on the sign, and span 0.85 eV, or 9% of r²SCAN+rVV10's value. RPBE, without dispersion, has the same sign as r²SCAN+rVV10."}, {"quantity": "energy of the whole removal from the bulk crystal", "definition": "[one Ca atom's share of the bulk crystal] + 2 HNMe₂ → Ca(NMe₂)₂ + 2 HF", "eV": {"r²SCAN+rVV10": 7.96, "HSE06-D3(BJ)": 7.81, "rev-vdW-DF2": 7.4, "RPBE": 6.55, "ωB97M-V": 7.98}, "agreement": "The 4 methods with dispersion agree on the sign, and span 0.58 eV, or 7% of r²SCAN+rVV10's value. RPBE, without dispersion, has the same sign as r²SCAN+rVV10."}, {"quantity": "energy to take up the last ligand from another reagent", "definition": "[the surface with 1 NMe₂ on its Ca atom and 1 F fewer] + Ga(NMe₂)₃ → [the surface with 2 NMe₂ on its Ca atom and 2 F fewer] + GaF(NMe₂)₂", "eV": {"r²SCAN+rVV10": 1.44, "HSE06-D3(BJ)": 1.38, "rev-vdW-DF2": 1.48, "RPBE": 1.84, "ωB97M-V": 1.48}, "agreement": "The 4 methods with dispersion agree on the sign, and span 0.10 eV, or 7% of r²SCAN+rVV10's value. RPBE, without dispersion, has the same sign as r²SCAN+rVV10."}, {"quantity": "energy of the whole removal from this site by that reagent", "definition": "[the starting surface] + 2 Ga(NMe₂)₃ → [the surface without its Ca atom and 2 F] + Ca(NMe₂)₂ + 2 GaF(NMe₂)₂", "eV": {"r²SCAN+rVV10": 8.42, "HSE06-D3(BJ)": 8.33, "rev-vdW-DF2": 7.8, "RPBE": 6.28, "ωB97M-V": 8.64}, "agreement": "The 4 methods with dispersion agree on the sign, and span 0.84 eV, or 10% of r²SCAN+rVV10's value. RPBE, without dispersion, has the same sign as r²SCAN+rVV10."}], "notes": ["In the search for the surface with 2 NMe₂ on its Ca atom and 2 F fewer, the learned potential met a form 0.98 eV below its own lowest, in which a ligand broke up or bonded to another atom than a metal's, and which DFT didn't calculate. That form was passed over, so the state may be metastable."], "states": {"about": "All of these are r²SCAN+rVV10's, unless a key names another method. An atom's number is its place in the cell, and a bonded neighbour is any atom within about 1.3 times the sum of the covalent radii. A slab's gap and edges are those of the whole thin slab at its k-points, surface states and underside included, so they aren't the material's own. Where a molecule has no bound empty level, its LUMO is a state of its box. The dipole is the whole cell's, and is positive where its positive end is on top. Numbers differ from state to state. Positions are those of the reacting atom, its ligands and their bonded neighbours, or of the atoms around a vacancy, with the vacuum along +z.", "each": [{"state": "the starting surface", "formula": "Ca₃₆F₇₂", "bonded_neighbours_Å": {"Ca16": "F64 2.33, F96 2.35, F65 2.35, F86 2.35, F84 2.35, F67 2.35, F87 2.35"}, "bonds_that_tie_it_to_the_surface_Å": {"Ca16": [2.33, 2.35, 2.35, 2.35, 2.35, 2.35, 2.35]}, "bader_charges_e": {"Ca16": 1.7}, "gap_eV": {"r²SCAN+rVV10": 7.54, "HSE06-D3(BJ)": 8.63}, "band_edges_from_the_vacuum_eV": {"r²SCAN+rVV10": {"highest_filled": -8.5, "lowest_empty": -0.96}, "HSE06-D3(BJ)": {"highest_filled": -9.56, "lowest_empty": -0.93}}, "dipole_e_Å": 0.03, "positions_Å": "Ca16 9.95 9.58 13.05; F64 9.95 9.58 10.71; F65 7.74 9.58 12.25; F67 11.06 7.66 12.26; F84 11.06 11.49 12.26; F86 8.85 7.66 13.84; F87 12.16 9.58 13.84; F96 8.85 11.49 13.85"}, {"state": "the surface with 1 NMe₂ on its Ca atom and 1 F fewer", "formula": "Ca₃₆C₂H₆NF₇₁", "other_starts_relaxed_by_dft_lie_higher_by_eV": [0.0, 0.0], "bonded_neighbours_Å": {"Ca16": "F86 2.35, F95 2.35, F67 2.36, F84 2.36, F65 2.37, F64 2.39, N108 2.44"}, "bonds_that_tie_it_to_the_surface_Å": {"Ca16": [2.35, 2.35, 2.36, 2.36, 2.37, 2.39]}, "ligands'_bonds_to_metal_atoms_Å": ["NMe₂: N108–Ca16 2.44, N108–Ca24 2.79, N108–Ca34 2.85, C109–Ca24 2.75, C110–Ca34 2.75"], "rise_from_its_starting_place_Å": 0.07, "bader_charges_e": {"Ca16": 1.67, "N108": -1.24, "sum over the ligands": -0.79}, "gap_eV": {"r²SCAN+rVV10": 3.59, "HSE06-D3(BJ)": 4.25}, "dipole_e_Å": 0.0}, {"state": "the surface with 2 NMe₂ on its Ca atom and 2 F fewer", "formula": "Ca₃₆C₄H₁₂N₂F₇₀", "other_starts_relaxed_by_dft_lie_higher_by_eV": [0.0, 0.0, 0.13], "bonded_neighbours_Å": {"Ca16": "F84 2.34, F65 2.35, F67 2.37, F86 2.38, F64 2.41, N107 2.44, N116 2.72, H121 2.49, C117 2.78"}, "bonds_that_tie_it_to_the_surface_Å": {"Ca16": [2.34, 2.35, 2.37, 2.38, 2.41]}, "ligands'_bonds_to_metal_atoms_Å": ["NMe₂: N107–Ca16 2.44, N107–Ca24 2.82, N107–Ca34 2.78, C108–Ca24 2.74, C109–Ca34 2.73, H113–Ca34 2.41", "NMe₂: N116–Ca16 2.72, N116–Ca33 2.91, N116–Ca36 2.43, C117–Ca16 2.78, C118–Ca33 2.81, H123–Ca33 2.40"], "rise_from_its_starting_place_Å": 0.11, "bader_charges_e": {"Ca16": 1.65, "N107": -1.24, "N116": -1.25, "sum over the ligands": -1.57}, "gap_eV": {"r²SCAN+rVV10": 3.54, "HSE06-D3(BJ)": 4.18}, "band_edges_from_the_vacuum_eV": {"r²SCAN+rVV10": {"highest_filled": -4.51, "lowest_empty": -0.97}, "HSE06-D3(BJ)": {"highest_filled": -5.13, "lowest_empty": -0.94}}, "dipole_e_Å": -0.02, "positions_Å": "Ca16 9.93 9.58 13.16; Ca24 13.30 7.63 13.05; Ca33 9.99 13.45 13.04; Ca34 13.29 11.51 13.06; Ca36 6.58 11.48 13.10; F64 9.95 9.58 10.74; F65 7.74 9.61 12.30; F67 11.11 7.71 12.31; F84 11.03 11.47 12.35; F86 8.83 7.56 13.79; N107 11.94 9.59 14.54; C108 12.08 8.40 15.37; C109 12.21 10.71 15.43; H110 11.68 7.50 14.89; H111 11.51 8.48 16.32; H112 13.12 8.18 15.69; H113 11.88 11.67 15.00; H114 13.28 10.82 15.72; H115 11.66 10.64 16.38; N116 8.53 11.44 14.55; C117 8.50 10.29 15.44; C118 8.75 12.59 15.41; H119 7.80 10.42 16.28; H120 9.48 10.06 15.92; H121 8.18 9.37 14.93; H122 8.11 12.58 16.31; H123 8.50 13.54 14.92; H124 9.79 12.68 15.81"}, {"state": "HNMe₂", "formula": "C₂H₇N", "bonded_neighbours_Å": {"H1": "N2 1.01"}, "bader_charges_e": {"H1": 0.34, "N2": -1.03}}, {"state": "HF", "formula": "HF", "bonded_neighbours_Å": {"H1": "F2 0.92"}, "bader_charges_e": {"H1": 0.72, "F2": -0.72}}, {"state": "the surface without its Ca atom and 2 F", "formula": "Ca₃₅F₇₀", "other_starts_relaxed_by_dft_lie_higher_by_eV": [0.26, 0.45], "bonded_neighbours_Å": {"F64": "Ca30 2.25, Ca35 2.25, Ca14 2.38", "F63": "Ca14 2.24, Ca31 2.25, Ca15 2.25", "F66": "Ca21 2.21, Ca23 2.29, Ca15 2.33", "F83": "Ca32 2.21, Ca33 2.29, Ca31 2.33", "F93": "Ca33 2.21, Ca23 2.21", "Ca23": "F93 2.21, F66 2.29, F84 2.37, F37 2.38, F44 2.39, F48 2.43, F86 2.49", "Ca33": "F93 2.21, F83 2.29, F85 2.37, F72 2.38, F44 2.39, F70 2.43, F92 2.49", "Ca35": "F71 2.22, F64 2.25, F74 2.26, F87 2.30, F78 2.31, F90 2.33"}, "gap_eV": {"r²SCAN+rVV10": 6.36, "HSE06-D3(BJ)": 7.39}, "dipole_e_Å": 0.2, "positions_Å": "Ca23 -0.04 7.70 13.10; Ca33 -0.04 11.45 13.10; Ca35 6.43 11.42 12.96; F63 9.95 9.58 10.56; F64 7.56 9.57 12.35; F66 -2.18 7.48 12.32; F83 -2.18 11.68 12.31; F93 -0.58 9.58 14.14"}, {"state": "Ca(NMe₂)₂", "formula": "CaC₄H₁₂N₂", "other_starts_relaxed_by_dft_lie_higher_by_eV": [0.0], "bonded_neighbours_Å": {"Ca1": "N2 2.15, N11 2.15, C3 2.86, C13 2.86"}, "bader_charges_e": {"Ca1": 1.54, "N2": -1.27, "N11": -1.27}, "homo_lumo_gap_eV": {"r²SCAN+rVV10": 2.43, "HSE06-D3(BJ)": 2.74}, "positions_Å": "Ca1 10.30 9.09 9.15; N2 8.45 8.46 8.27; C3 8.24 9.39 7.19; C4 7.36 7.52 8.33; H5 9.07 10.12 7.12; H6 7.32 9.99 7.28; H7 8.20 8.90 6.19; H8 7.51 6.82 9.15; H9 7.26 6.93 7.40; H10 6.38 8.01 8.49; N11 11.63 8.56 10.75; C12 11.87 7.66 11.85; C13 12.72 9.50 10.64; H14 11.06 6.94 11.94; H15 11.96 8.19 12.82; H16 12.81 7.08 11.73; H17 13.70 9.04 10.45; H18 12.85 10.14 11.53; H19 12.56 10.21 9.80"}, {"state": "CaF₂", "formula": "CaF₂", "bonded_neighbours_Å": {"Ca1": "F3 1.98, F2 1.98"}, "bader_charges_e": {"Ca1": 1.65, "F3": -0.82}}, {"state": "Ga(NMe₂)₃", "formula": "GaC₆H₁₈N₃", "bonded_neighbours_Å": {"Ga1": "N11 1.81, N20 1.81, N2 1.81"}, "bader_charges_e": {"Ga1": 1.65, "N20": -1.27}}, {"state": "GaF(NMe₂)₂", "formula": "GaC₄H₁₂N₂F", "bonded_neighbours_Å": {"Ga1": "F2 1.76, N3 1.79, N12 1.79"}, "bader_charges_e": {"Ga1": 1.75, "F2": -0.75, "N12": -1.28}}]}, "run_times": ["r²SCAN+rVV10 relaxation in our DFT code, with the learned potential PET-MAD choosing the steps, 14 runs (105 to 124 atoms): 29 to 384 s each on 16 vCPUs (AMD EPYC, Intel Xeon).", "r²SCAN+rVV10 single point in our DFT code, with a search for lower electronic states, 14 runs (105 to 124 atoms): 48 to 192 s each on 16 vCPUs (AMD EPYC, Intel Xeon).", "search for low forms with the learned potential PET-MAD and D3(BJ), 7 runs (105 to 124 atoms): 1,734 to 3,940 s each on 16 vCPUs (AMD EPYC).", "search for low forms with the learned potential PET-MAD and D3(BJ) (108 atoms): 2,636 s on 32 vCPUs (AMD EPYC).", "rev-vdW-DF2 single point in our DFT code, with a search for lower electronic states, 5 runs (105 to 124 atoms): 33 to 833 s each on 16 vCPUs (AMD EPYC, Intel Xeon).", "RPBE single point in our DFT code, with a search for lower electronic states, 5 runs (105 to 124 atoms): 28 to 115 s each on 16 vCPUs (AMD EPYC, Intel Xeon).", "HSE06-D3(BJ) single point in our DFT code, with a search for lower electronic states, 2 runs (108 to 116 atoms): 13 to 19 s each on one H100.", "ωB97M-V single point in our DFT code, with a search for lower electronic states, 3 runs (105 to 108 atoms): 31 to 35 s each on one H200.", "ωB97M-V single point in our DFT code, with a search for lower electronic states (116 atoms): 45 s on one H100.", "HSE06-D3(BJ) single point in our DFT code, with a search for lower electronic states (124 atoms): 414 s on 16 vCPUs (Intel Xeon 6975P-C).", "ωB97M-V single point in our DFT code, with a search for lower electronic states (124 atoms): 3,501 s on 16 vCPUs (Intel Xeon).", "search for a molecule's low forms with the learned potential OrbMol-v2, 6 runs (2 to 28 atoms): 8 to 105 s each on 8 vCPUs (AMD EPYC, Intel Xeon).", "r²SCAN+rVV10 relaxation of a molecule in our DFT code, with the learned potential OrbMol-v2 choosing the steps, 7 runs (2 to 28 atoms): 12 to 106 s each on 16 vCPUs (AMD EPYC, Intel Xeon).", "r²SCAN+rVV10 single point of a molecule in our DFT code, with a search for lower electronic states, 3 runs (2 to 10 atoms): 32 to 39 s each on 8 vCPUs (AMD EPYC).", "rev-vdW-DF2 single point of a molecule in our DFT code, with a search for lower electronic states, 3 runs (2 to 10 atoms): 18 to 26 s each on 8 vCPUs (AMD EPYC).", "RPBE single point of a molecule in our DFT code, with a search for lower electronic states, 3 runs (2 to 10 atoms): 9 to 13 s each on 8 vCPUs (AMD EPYC).", "HSE06-D3(BJ) single point of a molecule in our DFT code, with a search for lower electronic states, 3 runs (2 to 10 atoms): 19 to 29 s each on 8 vCPUs (AMD EPYC).", "ωB97M-V single point of a molecule in our DFT code, with a search for lower electronic states, 3 runs (2 to 10 atoms): 57 to 83 s each on 8 vCPUs (AMD EPYC).", "HSE06-D3(BJ) single point in our DFT code, with a search for lower electronic states, 2 runs (105 atoms): 15 to 19 s each on one H200.", "r²SCAN+rVV10 single point of a molecule in our DFT code, with a search for lower electronic states, 4 runs (19 to 28 atoms): 36 to 129 s each on 16 vCPUs (AMD EPYC, Intel Xeon).", "rev-vdW-DF2 single point of a molecule in our DFT code, with a search for lower electronic states, 3 runs (19 to 28 atoms): 24 to 92 s each on 16 vCPUs (AMD EPYC, Intel Xeon).", "RPBE single point of a molecule in our DFT code, with a search for lower electronic states, 3 runs (19 to 28 atoms): 15 to 50 s each on 16 vCPUs (AMD EPYC, Intel Xeon).", "HSE06-D3(BJ) single point of a molecule in our DFT code, with a search for lower electronic states (19 atoms): 59 s on 16 vCPUs (AMD EPYC).", "ωB97M-V single point of a molecule in our DFT code, with a search for lower electronic states (19 atoms): 139 s on 16 vCPUs (AMD EPYC).", "HSE06-D3(BJ) single point of a molecule in our DFT code, with a search for lower electronic states, 2 runs (20 to 28 atoms): 13 to 15 s each on one H200.", "ωB97M-V single point of a molecule in our DFT code, with a search for lower electronic states, 2 runs (20 to 28 atoms): 17 to 29 s each on one H200.", "r²SCAN+rVV10 single point of the bulk crystal in our DFT code, with a search for lower electronic states (3 atoms): 4 s on 16 vCPUs (AMD EPYC).", "rev-vdW-DF2 single point of the bulk crystal in our DFT code, with a search for lower electronic states (3 atoms): 3 s on 16 vCPUs (AMD EPYC).", "RPBE single point of the bulk crystal in our DFT code, with a search for lower electronic states (3 atoms): 4 s on 16 vCPUs (AMD EPYC).", "HSE06-D3(BJ) single point of the bulk crystal in our DFT code, with a search for lower electronic states (3 atoms): 34 s on 16 vCPUs (AMD EPYC).", "ωB97M-V single point of the bulk crystal in our DFT code, with a search for lower electronic states (3 atoms): 17 s on one H200."]}